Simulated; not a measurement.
{"step": "Al(N(CH3)2)3Br* → Al(N(CH3)2)2Br* + N(CH3)2*", "face": "D0₂₃-ZrAl₃(110)", "about": "Part of a network of reactions for the thermal atomic layer deposition of ZrAl3 on itself. The slab was cut from the crystal at rev-vdW-DF2's lattice (a = 4.007, c = 17.296 Å), and is 8.6 Å thick, with its lowest 57% of atoms held and Al outermost. In rev-vdW-DF2 it had the lowest surface energy of 26 endings of 5 low-index faces that aren't polar, each in its smallest cell, at chemical potentials midway between those of the film's equilibria with its two neighbouring solids. In rev-vdW-DF2's tests of this slab with Cl, CO and an adatom, a finer k-mesh than the energies' moved an energy of adsorption by up to 0.03 eV (1.9%), a wider cell (where the site was the same) by 0.01 eV (0.7%), and more held layers by 0.05 eV (3.6%), where the percentages are of those energies' mean size. The film is taken to be this form of the crystal, though it may grow in another, or be amorphous.", "method": "Plane-wave PAW DFT in our DFT code. rev-vdW-DF2 made the structures and vibrations, from starts that learned potentials proposed, and r²SCAN+rVV10, optB88-vdW and RPBE are single points on those structures. optB88-vdW is close kin to rev-vdW-DF2, so their agreement shows little, and RPBE has no dispersion, so it binds large fragments too weakly. A star marks what is adsorbed. Each fragment is alone in its cell on a clean face, where a film that grows is crowded and rough. Energies are electronic, with no zero-point energy unless they say so. The slab is Al110Zr30, with its lowest 80 atoms held, in a cell of 2.45 nm² by 27.5 Å, with a dipole correction. Its k-mesh is 2×2 shifted for structures and 2×2 shifted for energies, which are extrapolated from a Gaussian smearing of 0.2 eV. Each energy had a search for lower electronic states. rev-vdW-DF2's also tested for a magnet, and the other methods have spin only where it found one. Wavenumbers are with the slab held still, so by the reduced mass the stretch of a bond to one of its atoms is too low, by up to about half where that atom is much the lighter. Reactants and products are each at their lowest found, and apart, from runs that aren't among those timed here. Atoms count as bonded within 1.22 times the sum of their covalent radii plus 0.1 Å, and hollows of different stacking aren't told apart.", "search": "The learned potential PET-MAD began 18 scans and 40 guesses with the bonds half made, and refined the lowest, which it also tried at 24 other places. Another learned potential climbed from 32 copies of the lowest tops. DFT tried 4 of the lowest paths, and a lower one may exist. Moves between sites and conformers are taken to be faster than the step. One calculator jumped between all these structures, which is the likely cause of any warning on its trajectory's energy.", "known_errors": ["Against 15 barriers of small molecules on Ru, Rh, Ir and NiAl, derived from measurements (three are those of functionals that match molecular beams, one of them RPBE), the mean absolute error was 0.41 eV (46% of the mean size) in rev-vdW-DF2, 0.50 (55%) in r²SCAN+rVV10, 0.35 (39%) in optB88-vdW and 0.16 (18%) in RPBE. On average rev-vdW-DF2 put the 7 from the gas 0.56 eV (77%) too low, the 5 splittings on the surface 0.29 eV (31%) too low and the 3 recombinations 0.28 eV (22%) too high. In rev-vdW-DF2, 29 differences between them of over 0.2 eV (0.87 on average) were 58% off, and 86% had the right sign. So rev-vdW-DF2 missed our pass mark (0.2 eV and 25%, with differences under 50% off and 85% right in sign). RPBE met it. Trends between faces are barely tested. No measured case had a halogen, a precursor or a large ligand, or was on Mo or a silicide.", "In all 26 whole reactions that were checked against tabulated enthalpies (of metal halides, carbonyls and RuO₄), all four methods put the way from the gaseous precursor to the film too far uphill, by a mean 1.6 to 1.9 eV a molecule (47% to 57% of the mean size). Their spread doesn't show this error, and how it's shared among the steps is unknown.", "A random 162 steps were searched again on PET-MAD alone, about three times as hard and from another seed. In rev-vdW-DF2 its top was over 0.1 eV lower (about 14% of a typical barrier) in 24, and that much higher in 11. Only 10 of the lower ones were converged saddles that lead to the products, and those were at most 0.5 eV lower.", "As a test of the program alone, VASP made r²SCAN+rVV10 single points on the same structures for 1099 steps of smaller fragments without spin. Its barriers differed from our DFT code's by a mean 0.004 eV (0.6% of their mean size), and by at most 0.03."], "outcome": "The top is a saddle that was converged on DFT's forces, with a negative curvature along its mode. DFT relaxations from its two sides gave the structures before and after it. Those could stop at 0.05 eV/Å, so either may be a shelf and no true minimum.", "top_above_the_reactants_eV": {"rev-vdW-DF2": 0.33, "r²SCAN+rVV10": 0.39, "optB88-vdW": 0.37, "RPBE": 0.34, "range": "0.06 eV, 17% of their mean size (0.06 eV without RPBE)"}, "reaction_energy_eV": {"rev-vdW-DF2": -1.27, "r²SCAN+rVV10": -1.32, "optB88-vdW": -1.17, "RPBE": -1.44, "range": "0.27 eV, 21% of their mean size (0.15 eV without RPBE)", "signs": "agree"}, "rates": {"about": "By transition-state theory, at kT/h over the highest in free energy of the top and the two sides, with no tunnelling, diffusion or count of equivalent paths. Where two fragments meet, a constant is per site, and is to be multiplied by both coverages. The adsorbate's atoms vibrate harmonically on a rigid slab, with imaginary modes and those under 50 cm⁻¹ raised to that, which understates the entropy of what is loosely bound.", "°C": [200, 300, 400], "forward": {"rev-vdW-DF2_zero_point_change_to_the_top_eV": -0.05, "rev-vdW-DF2_prefactor_over_the_top_at_300_°C_per_s": "4.0e+12", "log10_rate_constant_per_s": {"rev-vdW-DF2": [9.6, 10.2, 10.5], "r²SCAN+rVV10": [8.9, 9.6, 10.0], "optB88-vdW": [9.2, 9.8, 10.2], "RPBE": [9.5, 10.0, 10.4], "range": [0.7, 0.6, 0.5], "range_without_RPBE": [0.7, 0.6, 0.5]}}, "backward": {"rev-vdW-DF2_zero_point_change_to_the_top_eV": -0.02, "rev-vdW-DF2_prefactor_over_the_top_at_300_°C_per_s": "1.5e+12", "log10_rate_constant_per_s": {"rev-vdW-DF2": [-4.6, -1.7, 0.4], "r²SCAN+rVV10": [-5.9, -2.7, -0.5], "optB88-vdW": [-3.9, -1.1, 0.9], "RPBE": [-6.6, -3.3, -1.0], "range": [2.7, 2.2, 1.9], "range_without_RPBE": [2.0, 1.6, 1.4]}}}, "in_rev-vdW-DF2": {"apart": {"Al(N(CH3)2)3Br*": "Al to 1 Al; N to 1 Al (×3)", "Al(N(CH3)2)2Br*": "Al to 2 Al and 1 Zr; N to 1 Al (×2)", "N(CH3)2*": "N to 2 Al"}, "along_the_path": {"before": {"eV_against_the_top_on_the_structures_mesh": -0.3, "parting_Al1–N16_Å": 2.04, "bonded": "Al to 1 Al; N to 1 Al (×3)"}, "top": {"eV_against_the_top_on_the_structures_mesh": 0.0, "parting_Al1–N16_Å": 2.74, "bonded": "Al to 2 Al and 1 Zr; N to 1 Al (×3)"}, "after": {"eV_against_the_top_on_the_structures_mesh": -0.28, "parting_Al1–N16_Å": 3.98, "bonded": "Al to 2 Al and 1 Zr; N to 1 Al (×3)"}}, "at_the_top": {"bonds_to_the_slab_Å": {"Al1–Al(s)": [2.94, 3.02], "Al1–Zr(s)": [3.42], "N7–Al(s)": [1.99], "N16–Al(s)": [1.9], "N25–Al(s)": [2.0]}, "own_bonds_Å": {"Al1–Br2": 2.4, "Al1–N7": 2.03, "C3–N7": 1.49, "N7–C8": 1.48, "C12–N16": 1.47, "N16–C17": 1.47, "Al1–N25": 1.98, "C21–N25": 1.48, "N25–C26": 1.48}, "bader_charge_e": -1.64, "bader_charges_e": {"Al1": 1.76, "Br2": -0.76, "C3": 0.28, "N7": -1.49, "C8": 0.27, "C12": 0.31, "N16": -1.37, "C17": 0.32, "C21": 0.28, "N25": -1.51, "C26": 0.29}, "work_function_eV": {"clean": 4.21, "with_it": 4.21}, "d_band_centre_of_the_bonded_atoms_when_clean_eV": 1.24, "largest_move_of_a_slab_atom_Å": 0.25, "wavenumbers_cm-1": "74i 50 64 74 90 106 115 147 167 170 172 200 209 211 215 233 243 248 252 267 290 299 304 313 331 347 376 384 471 492 501 513 530 873 889 898 1004 1016 1020 1063 1065 1070 1077 1090 1092 1116 1129 1134 1191 1192 1201 1373 1373 1377 1391 1398 1401 1405 1406 1409 1423 1425 1426 1430 1437 1447 1448 1456 1464 2827 2851 2853 2857 2881 2910 2912 2925 2936 2944 2965 2968 2969 2974 2979 3010 3029 3052", "structure_Å": "Al1 0.00 0.00 1.91; Br2 0.07 0.32 4.28; C3 -2.78 -1.10 2.64; H4 -2.68 -2.11 2.23; H5 -3.86 -0.85 2.60; H6 -2.45 -1.08 3.69; N7 -2.03 -0.10 1.84; C8 -2.53 1.23 2.26; H9 -3.61 1.32 2.03; H10 -2.00 2.04 1.73; H11 -2.39 1.36 3.34; C12 1.74 2.79 2.72; H13 2.45 3.63 2.59; H14 1.55 2.64 3.80; H15 0.78 3.09 2.27; N16 2.25 1.55 2.12; C17 3.38 1.10 2.94; H18 3.04 0.83 3.95; H19 3.87 0.21 2.50; H20 4.15 1.89 3.03; C21 2.02 -1.93 2.28; H22 2.44 -2.94 2.13; H23 2.09 -1.68 3.36; H24 2.63 -1.22 1.71; N25 0.61 -1.88 1.83; C26 -0.11 -2.93 2.59; H27 0.45 -3.88 2.52; H28 -1.10 -3.12 2.16; H29 -0.21 -2.65 3.65; Zr(s) 0.22 0.62 -1.44; Al(s) 0.38 -2.07 -0.15; Al(s) -2.19 -0.45 -0.12; Al(s) 2.43 1.58 0.23"}}, "notes": ["Whatever has over nine atoms other than H is in a wider cell than the rest. Each energy is taken against its own cell's clean slab."], "run_times": ["a search for a fragment's poses with the learned potential PET-MAD (169 atoms): 1,477 s on 16 vCPUs (AMD EPYC).", "a search for a step's saddles with the learned potential PET-MAD (169 atoms): 1,037 s on 16 vCPUs (AMD EPYC).", "rev-vdW-DF2 search for a saddle and its ends in our DFT code, with the learned potential PET-MAD choosing the steps, 2 runs (169 atoms): 1,859 to 3,666 s each on 16 vCPUs (Intel Xeon).", "rev-vdW-DF2 relaxation of a slab in our DFT code (140 atoms): 65 s on 16 vCPUs (AMD EPYC).", "rev-vdW-DF2 single point on a slab in our DFT code, with a search for lower electronic states, 3 runs (140 to 169 atoms): 54 to 455 s each on 16 vCPUs (AMD EPYC, Intel Xeon).", "r²SCAN+rVV10 single point on a slab in our DFT code, with a search for lower electronic states, 2 runs (140 to 169 atoms): 248 to 318 s each on 16 vCPUs (Intel Xeon).", "optB88-vdW single point on a slab in our DFT code, with a search for lower electronic states, 2 runs (140 to 169 atoms): 87 to 112 s each on 16 vCPUs (Intel Xeon).", "RPBE single point on a slab in our DFT code, with a search for lower electronic states, 2 runs (140 to 169 atoms): 33 to 75 s each on 16 vCPUs (AMD EPYC, Intel Xeon).", "searches for saddles and their ends with a learned potential, and not DFT (169 atoms): 22 s on one shared H100.", "rev-vdW-DF2 force constants of an adsorbate by finite differences in our DFT code, 5 runs (169 atoms): 1,040 to 3,021 s each on 16 vCPUs (AMD EPYC, Intel Xeon)."]}